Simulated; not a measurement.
{"formula": "ScPd14Cu", "space_group": "P4/mmm", "property": "relaxed structure and formation energy", "method": {"name": "r²SCAN", "program": "dft", "known_error": "On alloys and other crystals with few anions or none in our tests, it missed measured formation enthalpies by 0.05 eV per atom and volumes by 1.5% on average. Its competing phases and elements may have used any of our builds. Put on one zero, their energies agreed within 0.13 meV per atom in nine of ten, but about one magnetic run in fifty ended in another state."}, "notes": ["A learned potential took the relaxation's first steps, and DFT finished it. No distortion of lower symmetry was looked for, except any that an order of spins or orbitals brings, so the crystal may be unstable against one.", "The hull is built from a list of measured and predicted phases of these elements, in the same method. Most of those were relaxed by a learned potential and then loosely by DFT, which in a few left the potential's cell as it was.", "In our tests the cohesive energies of 22 transition metals missed by 0.4 eV per atom on average, and a compound carries its elements' errors in proportion.", "The states at the Fermi level are averaged over about 0.1 eV.", "A label such as Pd1 counts that element's sites, in the structure's order.", "The formation energy is relative to hcp Sc (ferromagnetic in r²SCAN, unlike the real metal; the moments lower that metal by about 40 meV per Sc atom), fcc Pd (ferromagnetic in r²SCAN, unlike the real metal; the moments lower that metal by about 10 meV per Pd atom) and fcc Cu.", "Our list of phases has no other structure of this formula, so none was compared."], "values": {"formation_energy_eV_per_atom": -0.236, "energy_above_hull_meV_per_atom": 14, "cohesive_energy_eV_per_atom": 4.32, "band_gap_eV": 0.0, "states_at_fermi_level_per_eV_per_atom": 1.18, "unenhanced_sommerfeld_coefficient_mJ_per_K2_per_mol_of_atoms": 2.77, "density_g_per_cm3": 11.12, "volume_Å3_per_atom": 14.92, "magnetic_order": "none", "dimensions_of_bonding": 3, "is_polar": false, "nearest_neighbours_Å": {"Pd–Cu": 2.74, "Pd–Pd": 2.74, "Sc–Pd": 2.75}, "neighbours": {"Sc": "12 Pd (8 at 2.75 and 4 at 2.76 Å) [cuboctahedron]", "Pd1, Pd2 and Pd3": "12 Pd at 2.76 to 2.80 Å [cuboctahedron]", "Pd4": "8 Pd at 2.74 Å, 2 Sc at 2.76 Å and 2 Cu at 2.76 Å [cuboctahedron]", "Pd5": "1 Cu at 2.74 Å, 10 Pd at 2.74 to 2.80 Å and 1 Sc at 2.75 Å [cuboctahedron]", "Cu": "12 Pd (8 at 2.74 and 4 at 2.76 Å) [cuboctahedron]"}, "shortest_distances_of_other_pairs_Å": {"Sc–Cu": 3.9}, "lowest_mixture_of_other_formulas": [{"formula": "ScPd8", "space_group": "I4/mmm", "share_of_atoms": 0.562, "formation_energy_eV_per_atom": -0.417, "structure_is_from": "Alexandria"}, {"formula": "Pd", "share_of_atoms": 0.312}, {"formula": "PdCu", "space_group": "Pm-3m", "share_of_atoms": 0.125, "formation_energy_eV_per_atom": -0.124, "structure_is_from": "the Materials Project"}], "energy_above_that_mixture_meV_per_atom": 14}, "structure": {"cell": {"a": 5.519, "c": 7.839}, "sites": [["Sc", "1a", 0, 0, 0], ["Pd", "1b", 0, 0, 0.5], ["Pd", "1d", 0.5, 0.5, 0.5], ["Pd", "2e", 0, 0.5, 0.5], ["Pd", "2f", 0, 0.5, 0], ["Pd", "8r", 0.2515, 0.2515, 0.2461], ["Cu", "1c", 0.5, 0.5, 0]], "relaxed_in": "r²SCAN", "before_relaxation": {"source": "a calculated one from the Alexandria database", "space_group": "P4/mmm", "cell": {"a": 5.592, "c": 7.917}, "sites": [["Sc", "1a", 0, 0, 0], ["Pd", "1b", 0, 0, 0.5], ["Pd", "1d", 0.5, 0.5, 0.5], ["Pd", "2e", 0, 0.5, 0.5], ["Pd", "2f", 0, 0.5, 0], ["Pd", "8r", 0.2514, 0.2514, 0.2465], ["Cu", "1c", 0.5, 0.5, 0]]}}, "notes_on_the_results": {"notes": ["No lower state came from starting with parallel or opposed spins. The first, coarse run had moments, which died in the relaxation."]}, "run_times": {"relaxation_and_ground_state": ["The learned potential PET-MAD, first guess at the structure, which DFT may not use (16 atoms): 12 s on 4 vCPUs (AMD EPYC).", "r²SCAN single point, 17 runs (16 atoms): from 18 s (150 k-points, light settings) to 78 s (150 k-points, spin-polarised, light settings) on 4 vCPUs (Intel Xeon), summing to 13 min.", "r²SCAN single point, 3 runs (16 atoms): from 7 s (150 k-points, spin-polarised, light settings) to 35 s (864 k-points) on 16 vCPUs, summing to 74 s.", "r²SCAN relaxation, 2 runs (16 atoms, 150 k-points, spin-polarised, 4 steps): 25 to 26 s each on 16 vCPUs (Intel Xeon).", "r²SCAN single point with band energies (16 atoms, 245 k-points, bands at 100 k-points): 21 s on 16 vCPUs (Intel Xeon).", "Together these used 91 vCPU-minutes."]}}